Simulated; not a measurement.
{"formula": "Cs2P3", "space_group": "Fmmm", "property": "refractive index and optical absorption", "method": {"name": "r²SCAN+rVV10 by independent particles, moved to HSE06's gap, without excitons, local fields, phonons or spin–orbit coupling", "program": "dft", "known_error": "In our tests on 54 crystals with direct gaps over 1.2 eV, it missed the refractive index measured below the gap by 3% on average, while Abbe numbers were about a quarter too high, and absorption near the edge was often only half the measured."}, "notes": ["Local fields, which are strong in a molecule or a molecular ion, would lower the index most along its bonds, and can halve the birefringence.", "The onsets share the error of HSE06's gap. In our tests on 150 semiconductors to which it gave 1 to 4 eV, HSE06 missed the measured gap by 0.3 eV on average, and was up to about 1 eV too narrow in ionic ones.", "Coordinates of k are in the reciprocal axes of the conventional cell."], "caution": "The crystal's structure or ground state is in some doubt; see the notes after the results.", "structure": {"cell": {"a": 9.389, "b": 9.996, "c": 14.922}, "sites": [["Cs", "8f", 0.25, 0.25, 0.25], ["Cs", "8h", 0, 0.2135, 0], ["P", "8i", 0, 0, 0.355], ["P", "16n", 0.1977, 0, 0.428]], "relaxed_in": "r²SCAN+rVV10", "starting_structure": "a measured one from the Crystallography Open Database"}, "values": {"refractive_index_at_long_wavelengths": 2.43, "electronic_permittivity": 5.93, "refractive_index_at_589_nm": 3.38, "refractive_index_at_589_nm_by_polarisation": {"along a": 3.61, "along b": 2.36, "along c": 4.23}, "birefringence_at_long_wavelengths": 0.553, "birefringence_at_589_nm": 1.874, "abbe_number": null, "onset_of_direct_absorption_at_1_per_μm_eV": 1.83, "onset_above_band_gap_eV": 0.46, "onset_of_direct_absorption_at_10_per_μm_eV": 2.0, "direct_absorption_at_589_nm_per_μm": 19, "efficiency_of_an_ideal_solar_cell_0.5_μm_thick_by_direct_absorption_percent": 19.1}, "ground_state": {"method": "r²SCAN+rVV10", "program": "dft", "energy_above_hull_meV_per_atom": 0, "magnetic_order": "none"}, "notes_on_the_results": {"notes": ["Every transition is moved up by 0.42 eV, which makes the least direct gap 1.43 eV, as in HSE06. The band gap in HSE06 is 1.37 eV, and without phonons nothing is absorbed between the two.", "The transition across r²SCAN+rVV10's least direct gap, at the zone-boundary point k = (0, 1, 0), is weak: its Kane energy 2|p|²/m is 0.03 eV, as a mean over polarisations (0.00 along a, 0.08 along b and 0.00 along c). The first transition at that point whose mean Kane energy is 1 eV or more lies 2.46 eV higher.", "Direct absorption that is under 1 per μm, but can still matter in a thick piece, begins at the least direct gap of 1.43 eV.", "Some polarisation reaches 1 per μm at 1.81 eV, and at 2.06 eV all of them do, a spread of 0.25 eV. By axis, it is first reached at 1.81 eV along a, 1.98 eV along b and 2.06 eV along c.", "Up to 8 eV, the mean ε₂, smoothed, has peaks of 7.7 at 2.3 eV, 1.3 at 3.3 eV, 6.7 at 4.8 eV and 8.0 at 5.6 eV.", "Light of 589 nm lies above the direct gap, so the index there is the real part of a complex one, which we haven't tested and which can change fast with the wavelength. The mean index doesn't rise from 656 nm to 486, where it is 3.24 and 1.91, so it has no Abbe number.", "Sunlight (AM1.5G) offers 34.0 mA/cm² above the band gap of 1.37 eV, of which a film 500 nm thick on a mirror, with no reflection at its front, absorbs 19.6 by direct transitions. With only the radiative loss of a perfect absorber with that gap, a film's efficiency would be 19.1%.", "The remaining notes are on the crystal's structure and ground state.", "At its size, the gap in r²SCAN+rVV10 is typically 20 to 40% too narrow, by our tests, and can be under half the real one."]}, "run_times": {"this_property": ["HSE06 single point with band energies (10 atoms, 45 k-points, bands at 5 k-points): 18 s on 16 vCPUs (AMD EPYC).", "r²SCAN+rVV10 single point with independent-particle optics, 2 runs (10 atoms, 4×4×4 k-mesh): 25 s (1 k-point for the optics, 18 empty bands) and 2.2 min (60 empty bands) on 4 vCPUs (AMD EPYC).", "Together these used 15 vCPU-minutes."]}}